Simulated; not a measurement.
{"formula": "VZnAl2", "space_group": "P4/mmm", "property": "plasma frequency and Fermi velocity", "method": {"name": "r²SCAN", "program": "The DFT code and BoltzTraP2 26.3.1", "known_error": "In our tests on 28 metals, its plasma frequencies missed the measured ones by 13% in the median and were mostly too high, most of all in the magnets Fe and FeSn, at 1.7 and 2.6 times the measured."}, "notes": ["BoltzTraP2 interpolated the bands from 283 irreducible k-points. The sums over the Fermi surface are at 300 K, without spin–orbit coupling, averaged over magnetic domains. The plasma frequency is Drude's, unscreened. All electrons are taken to have one mean free path λ, which isn't calculated. Correlations that make electrons heavier are left out.", "These are the figures of the magnetic order that is given, and can change much with that order."], "caution": "The crystal's structure or ground state is in some doubt; see the notes after the results.", "values": {"plasma_frequency_eV": 3.7, "rms_fermi_velocity_1e5_m_per_s": 4.72, "resistivity_times_mean_free_path_1e-16_ohm_m2": 18.3, "lowest_plasma_frequency_eV": 3.44, "highest_plasma_frequency_eV": 3.82, "resistivity_times_mean_free_path_along_best_axis_1e-16_ohm_m2": 16.6, "resistivity_times_mean_free_path_along_worst_axis_1e-16_ohm_m2": 22.8}, "structure": {"cell": {"a": 3.937, "c": 3.724}, "sites": [["V", "1a", 0, 0, 0], ["Zn", "1c", 0.5, 0.5, 0], ["Al", "2e", 0, 0.5, 0.5]], "relaxed_in": "r²SCAN", "starting_structure": "a calculated one, made by putting other elements into a structure from the Materials Project or the Crystallography Open Database and relaxing it with the learned potential PET-OMat"}, "ground_state": {"method": "r²SCAN", "program": "dft", "energy_above_hull_meV_per_atom": 45, "magnetic_order": "antiferromagnetic"}, "notes_on_the_results": {"notes": ["The plasma frequency is 3.82 eV in the ab plane and 3.44 along c, with a root mean square of 3.70. On their own k-mesh, these sums have 0.34 states per eV and atom at the Fermi level.", "The resistivity times λ is 16.6 × 10⁻¹⁶ Ω m² in the ab plane and 22.8 along c, with a harmonic mean of 18.3.", "The remaining notes are on the crystal's structure and ground state.", "Only some starts reach its moments, and DFT often gives such a metal moments that the real one lacks, so this one's may not be real.", "In its magnetic order, a distortion strains the crystal by up to 1.3%, which is averaged out in the structure that is given."]}, "run_times": {"this_property": ["r²SCAN single point with band energies, 3 runs (8 atoms, 800 k-points, spin-polarised): from 10 s (bands at 124 k-points) to 15 s (bands at 283 k-points) on 16 vCPUs (AMD EPYC), summing to 39 s.", "BoltzTraP2, band interpolation and Boltzmann transport, 2 runs (8 atoms, 10 bands): 5 s (124 irreducible k-points) and 6 s (283 irreducible k-points) on 4 vCPUs (AMD EPYC).", "Together these used 11 vCPU-minutes."]}}